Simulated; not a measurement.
{"formula": "Si(CN2)2", "space_group": "Pn-3m", "property": "core-level binding energy in X-ray photoemission", "of": {"line": "N 1s"}, "method": {"name": "HSE06 without the valence electrons' spin–orbit coupling, with a core electron taken out of one atom in a supercell of 28 atoms, and the valence electrons relaxed (ΔSCF)", "program": "dft", "known_error": "In our tests without moments, this calculation in HSE06 missed 25 measured lines of B to Ti by 0.45 eV on average, mostly on the low side."}, "notes": ["The hole leaves the supercell charged. The DFT code adds 1.01 eV for its periodic images, with the electrons' permittivity of 2.5 that it gives in r²SCAN.", "Counted from the valence band's top, an energy tells as much of that top as of the atom's charge, and a spectrum that is counted from the Fermi level would lie higher.", "The energies are the calculation's own, with no measured line to set their scale. In the supercell, the DFT code's search for a lower state of the electrons was off. Satellites, vibrations and surfaces are left out.", "The remaining notes are on the crystal's structure and ground state.", "The gap in r²SCAN is typically 20 to 30% too narrow, by our tests."], "values": {"binding_energy_from_the_valence_band_top_eV": 396.3, "counted_from": "the valence band's top"}, "structure": {"origin_choice": 2, "cell": {"a": 6.641}, "sites": [["Si", "2a", 0.25, 0.25, 0.25], ["C", "4b", 0, 0, 0], ["N", "8e", 0.1043, 0.1043, 0.1043]], "relaxed_in": "r²SCAN", "starting_structure": "a calculated one from the Materials Project"}, "ground_state": {"method": "r²SCAN", "program": "dft", "energy_above_hull_meV_per_atom": 222, "magnetic_order": "none"}, "notes_on_the_results": {"notes": ["The same calculation in plain r²SCAN gives 397.39 eV. Part of that difference is the core's own, and alike in all of the element's crystals."]}, "run_times": {"this_property": ["HSE06 single point (14 atoms, 16 k-points): 12 s on 16 vCPUs (AMD EPYC).", "r²SCAN DFPT permittivity and Born charges with their ground state (14 atoms, 32 k-points, further k-points of its own for the field's response): 12 s on 4 vCPUs (AMD EPYC).", "pydefect, image-charge correction: 1 s on 4 vCPUs (Intel Xeon).", "HSE06 ΔSCF core-level binding energy from a ground state and a spin-polarised core-hole run (28 atoms, 2×2×2 k-mesh): 2.3 min on 16 vCPUs (AMD EPYC).", "r²SCAN single point (14 atoms, 16 k-points): 5 s on 4 vCPUs (AMD EPYC).", "r²SCAN ΔSCF core-level binding energy from a ground state and a spin-polarised core-hole run (28 atoms, 2×2×2 k-mesh): 15 s on 16 vCPUs (AMD EPYC).", "Together these used 46 vCPU-minutes."]}}